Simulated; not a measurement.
{"formula": "Y3WC3", "space_group": "Cmcm", "property": "magnetic ground state among collinear orders", "method": {"name": "r²SCAN", "program": "dft", "known_error": "On metals with no moment on V to Ni or in an f shell in our tests, it told rightly whether a magnet has a net moment or is an antiferromagnet in 4 of 7, gave moments to 7 of 18 that have no magnetic order, and made weak magnets' moments several times too large. Its competing phases and elements may have used any of our builds. Put on one zero, their energies agreed within 0.13 meV per atom in nine of ten, but about one magnetic run in fifty ended in another state."}, "notes": ["The moments are spins alone, and a site's is that within a sphere whose radius is about 0.4 of its atom's shortest bond.", "A label such as Y1 counts that element's sites, in the structure's order.", "The values with spin–orbit coupling rest on a further run, with no atom moved and the spins started along c. All the others leave it out.", "The polarisation is averaged over about 0.1 eV."], "caution": "Some of these results are doubtful; see the notes after them.", "structure": {"cell": {"a": 8.813, "b": 10.609, "c": 5.17}, "sites": [["Y", "4c", 0, 0.1105, 0.25], ["Y", "8g", 0.2149, 0.3843, 0.25], ["W", "4c", 0, 0.6919, 0.25], ["C", "4c", 0, 0.876, 0.25], ["C", "8g", 0.2057, 0.6189, 0.25]], "relaxed_in": "r²SCAN", "starting_structure": "a calculated one from the Alexandria database"}, "values": {"magnetic_order": "ferromagnetic", "kind_of_order_is_decided_in_this_method": false, "net_moment_μB_per_formula_unit": 0.5, "magnetisation_T": 0.048, "site_moments_μB": {"Y1": 0.05, "Y2": 0.04}, "spin_polarisation_at_fermi_level_percent": 18, "with_spin_orbit": {"net_spin_moment_μB_per_formula_unit": 0.47}, "without_it_on_the_same_k_points": {"net_spin_moment_μB_per_formula_unit": 0.48}, "list_of_orders": [{"order": "parallel spins", "energy_meV_per_magnetic_atom": 0}, {"order": "no moments", "energy_meV_per_magnetic_atom": 12.2}]}, "ground_state": {"method": "r²SCAN", "program": "dft", "energy_above_hull_meV_per_atom": 0}, "notes_on_the_results": {"notes": ["By their coarse meshes of k-points, the list's energies can be several meV off.", "The magnetic order is undecided, since a rougher run with opposed spins, which are slight within the atomic spheres, ended near or below parallel spins and wasn't followed up. The values are for the lowest of the other states. DFT often gives a metal weak moments that the real one lacks, so this one's may not be real.", "No state is clearly lower than this one, of those found from eight collinear starts. The list's distances and energies, per Y, are from rougher runs with fewer k-points, on the structure relaxed from parallel spins. With the two compared states relaxed and with the full k-points, the best other state lies 12.0 meV per Y higher. Most of the moment lies outside the spheres of the atoms that count as magnetic, so these energies aren't couplings between those atoms' spins. One rougher run, whose opposed spins are slight within the atomic spheres, ended 1.8 meV per Y above parallel spins, and isn't counted among the other states. So parallel spins may lead by less or not at all."]}}